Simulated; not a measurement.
{"formula": "Pb2MnPaS5", "space_group": "Cmc2_1", "property": "Bader charges", "method": {"name": "r²SCAN, with Bader's analysis of the density", "program": "our DFT code", "known_error": "In our tests on over 100 crystals, our DFT code's and VASP's mean charges of an element differed by 0.01 e in the median, and by about 0.3 e at most, in perchlorates, where our DFT code's match a calculation with all the electrons."}, "notes": ["Sites are numbered by element in the order of the structure's list, and are given only where an element's atoms differ by 0.05 e or more.", "A Bader charge is not an oxidation state: in a salt it's usually smaller, and in an alloy it also counts how the atoms share the space.", "Our own script averages the atoms' charges, and gives any maximum of the density on a bond between two like atoms of a non-metal or metalloid to those atoms.", "The values leave out spin–orbit coupling.", "The remaining notes are on the crystal's structure and ground state.", "Few compounds of Pa have been made, so a missing competing phase is likelier than usual.", "A partly filled 5f shell has several states in r²SCAN, and a calculation can end in one that is up to 0.1 eV per atom above the lowest, with another gap and another ranking of the magnetic orders.", "r²SCAN puts the filled 5f levels of protactinium too high and the empty ones too low, so the real gap may be much wider than r²SCAN's.", "The ground state's band edges weren't searched for again with spin–orbit coupling, so its gap with that may be too wide. The ground state's two gaps alone don't show whether spin–orbit coupling has inverted the bands.", "With spin–orbit coupling a gap in r²SCAN is usually too narrow, unless the bands are inverted, so it needn't be nearer the real one than the gap without.", "r²SCAN can choose the wrong magnetic order, or give one to a crystal that really has none."], "caution": "The crystal's structure or ground state is in some doubt; see the notes after the results.", "structure": {"cell": {"a": 4.067, "b": 17.22, "c": 12.859}, "sites": [["Pb", "4a", 0, 0.0965, 0], ["Pb", "4a", 0, 0.1179, 0.3476], ["Mn", "4a", 0, 0.4478, 0.2163], ["Pa", "4a", 0, 0.2107, 0.629], ["S", "4a", 0, 0.0514, 0.6152], ["S", "4a", 0, 0.2788, -0.0122], ["S", "4a", 0, 0.3086, 0.268], ["S", "4a", 0, 0.368, 0.6526], ["S", "4a", 0, 0.4944, 0.8828]], "relaxed_in": "r²SCAN", "starting_structure": "a calculated one from the Alexandria database"}, "values": {"mean_charges_e": {"Pb": 1.11, "Mn": 1.2, "Pa": 2.22, "S": -1.13}, "charges_of_unlike_sites_e": {"S1": -1.17, "S2": -1.13, "S3": -1.17, "S4": -1.11, "S5": -1.07}, "mean_basin_volumes_Å3": {"Pb": 25.3, "Mn": 13.1, "Pa": 20.0, "S": 28.3}}, "ground_state": {"method": "r²SCAN", "program": "our DFT code", "energy_above_hull_meV_per_atom": 40, "magnetic_order": "ferrimagnetic", "kind_of_order_is_decided_in_this_method": false}, "notes_on_the_results": {"notes": ["The remaining notes are on the crystal's structure and ground state.", "The ground state's moments on protactinium are the spins alone, without the orbital moments that spin–orbit coupling brings. The real moments on protactinium, and their order, may be quite different, or they may vanish.", "The magnetic order is undecided, since the lowest states are too close to rank with confidence.", "The gap depends on the order: in r²SCAN and on the same k-points, another state, with opposed spins and no net moment, has a gap that is 0.14 eV wider.", "In its magnetic order, a distortion shifts atoms by up to 0.01 Å, which is averaged out in the structure that is given."]}, "run_times": {"this_property": ["Our DFT code, r²SCAN single point with Bader charges (36 atoms, 72 k-points, spin-polarised): 8.3 min on 16 vCPUs (Intel Xeon)."]}}